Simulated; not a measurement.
{"formula": "Ti2CoAl3", "space_group": "P6_3/mmc", "property": "magnetic ground state among collinear orders", "method": {"name": "r²SCAN", "program": "dft", "known_error": "On metals of V to Ni other than oxides and halides in our tests, it told rightly whether a magnet has a net moment or is an antiferromagnet in 82 of 96, made strong magnets' net moments 14% too large on average, and gave moments to 13 of 22 that have no magnetic order. Its competing phases and elements may have used any of our builds. Put on one zero, their energies agreed within 0.13 meV per atom in nine of ten, but about one magnetic run in fifty ended in another state."}, "notes": ["The moments are spins alone, and a site's is that within a sphere whose radius is about 0.4 of its atom's shortest bond.", "The polarisation is averaged over about 0.1 eV.", "Moments that are too large can reverse the polarisation's sign, as they do in iron.", "r²SCAN puts the magnetic metals Cr, Fe and Co too low in energy beside many of their compounds, so one that has been made can seem unstable, most of all where that element is among its competing phases.", "In our tests r²SCAN made most magnetic metals' net moments too large, a few by over half. A weak moment can be several times too large, and even a large one may not be real."], "caution": "Some of these results are doubtful; see the notes after them.", "structure": {"cell": {"a": 5.096, "c": 7.868}, "sites": [["Ti", "4f", "1/3", "2/3", 0.0633], ["Co", "2a", 0, 0, 0], ["Al", "6h", 0.8334, 0.6668, 0.25]], "relaxed_in": "r²SCAN", "starting_structure": "a calculated one from the Alexandria database"}, "values": {"magnetic_order": "ferromagnetic", "kind_of_order_is_decided_in_this_method": true, "net_moment_μB_per_formula_unit": 2.74, "magnetisation_T": 0.36, "site_moments_μB": {"Ti": 0.81, "Co": 0.79, "Al": -0.03}, "spin_polarisation_at_fermi_level_percent": 8, "list_of_orders": [{"order": "parallel spins", "energy_meV_per_magnetic_atom": 0}, {"order": "spins opposed in all of the Ti–Ti pairs at 2.94 Å, none of the Co–Ti pairs at 2.98 Å, none of the Ti–Ti pairs at 3.11 Å, all of the Co–Co pairs at 3.93 Å and none at 5.10 Å (0.4 μB on Ti and 1.0 μB on Co)", "energy_meV_per_magnetic_atom": 43}, {"order": "spins opposed in none of the Ti–Ti pairs at 2.94 Å, 1/3 of the Co–Ti pairs at 2.98 Å, 1/3 of the Ti–Ti pairs at 3.11 Å, none of the Co–Co pairs at 3.93 Å and 2/3 at 5.10 Å", "energy_meV_per_magnetic_atom": 48}, {"order": "Co opposed to Ti (spins opposed in none of the Ti–Ti pairs at 2.94 Å, all of the Co–Ti pairs at 2.98 Å, none of the Ti–Ti pairs at 3.11 Å, none of the Co–Co pairs at 3.93 Å and none at 5.10 Å) (0.3 μB on Ti)", "energy_meV_per_magnetic_atom": 71}]}, "ground_state": {"method": "r²SCAN", "program": "dft", "energy_above_hull_meV_per_atom": 51}, "notes_on_the_results": {"notes": ["By their coarse meshes of k-points, the list's energies can be several meV off.", "This is the lowest state found from 13 collinear starts. The list's distances and energies, per Ti or Co atom, are from rougher runs with fewer k-points, on the structure relaxed from parallel spins. With the two compared states relaxed and with the full k-points, the best other state lies 43 meV per Ti or Co atom higher. The list leaves out further states, from +57 up."]}}